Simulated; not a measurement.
{"formula": "Y2CoPt", "space_group": "Amm2", "property": "orbital make-up of the electronic states", "method": {"name": "r²SCAN, with Löwdin's projections of the states", "program": "our DFT code", "known_error": "In our tests on 61 crystals, our DFT code and VASP agreed within 0.05 eV on a centre and 1 point on a share nine times in ten, but another choice of orbitals often changes a share by 10 to 60% of itself, and typically moves a centre by 0.1 eV, or by 0.3 for an early metal's d and 0.7 for a metal's p."}, "notes": ["Our DFT code projects the states on free atoms' orbitals, made orthogonal by Löwdin's method, and our own script averages over energy, so counts and shares are approximate.", "A shell's centre is the mean energy of the middle 80% of its filled states, over all its element's atoms, and its marks are the means around their 10% and 90% points. Its count includes its share of the bonds, so a formally empty shell has one too.", "Energies are from the Fermi level, and states are counted down to −12 eV, or −17 for Y 4d. A shell may have gaps between its marks, so its centre is a mean and needn't be a level. Weight in a distant band can pull a mark far out, and the centre too.", "Densities of states are of both spins, and are converged to about 5%, except beside narrow peaks and in dips. Those at the Fermi level are averaged over about 0.1 eV, so beside a steep edge they take in its tail.", "The rest of the states lies in shells that aren't named, such as most elements' outer s, or in no orbital, as between the atoms. Most metals' empty p shells aren't projected on, so their neighbours' counts and shares take in part of that weight.", "The d shell of Y is wide enough to take in part of the neighbours' states, so its weight in the filled states and at the Fermi level can be too high.", "These states are calculated without spin–orbit coupling, which would split Pt 5d.", "The remaining notes are on the crystal's structure and ground state.", "r²SCAN puts the magnetic metals Cr, Fe and Co too low in energy beside many of their compounds, so one that has been made can seem unstable, most of all where that element is among its competing phases.", "r²SCAN can give a metal moments that are too large, or that the real one lacks, and can choose the wrong order."], "values": {"filled_shells": {"Y 4d": {"electrons_per_atom": 2.0, "centre_eV": -2.29, "lower_mark_eV": -4.6, "upper_mark_eV": -0.4}, "Co 3d": {"electrons_per_atom": 7.8, "centre_eV": -2.2, "lower_mark_eV": -3.9, "upper_mark_eV": -1.0}, "Pt 5d": {"electrons_per_atom": 9.0, "centre_eV": -3.81, "lower_mark_eV": -4.5, "upper_mark_eV": -2.2}}, "states_at_the_fermi_level_per_eV_per_atom": 0.79, "mean_states_per_eV_per_atom_in_ranges_from_the_fermi_level": {"−1.5 to 0 eV": 0.91, "−0.3 to 0 eV": 0.52, "0 to 0.3 eV": 0.87, "0 to 1.5 eV": 1.03}, "shares_at_the_fermi_level_percent": {"Y 4d": 52, "Co 3d": 23, "Pt 5d": 5, "the rest": 20}, "states_at_the_fermi_level_per_eV_per_atom_of_its_element": {"Y 4d": 0.82, "Co 3d": 0.74, "Pt 5d": 0.15}}, "structure": {"cell": {"a": 4.107, "b": 3.907, "c": 10.906}, "sites": [["Y", "2a", 0, 0, 0], ["Y", "2b", 0.5, 0, 0.2845], ["Co", "2a", 0, 0, 0.7116], ["Pt", "2b", 0.5, 0, 0.5659]], "relaxed_in": "r²SCAN", "starting_structure": "a calculated one from the Alexandria database"}, "ground_state": {"method": "r²SCAN", "program": "our DFT code", "energy_above_hull_meV_per_atom": 98, "magnetic_order": "antiferromagnetic"}, "notes_on_the_results": {"notes": ["Within 1.5 eV of the Fermi level the density of states, per eV and atom and averaged over about 0.1 eV, is highest (1.71) at −1.35 eV. It stays above half of that from −1.53 to −0.93 eV, which reaches beyond those 1.5 eV. Within 1.5 eV of the Fermi level it is lowest (0.39) at −0.45 eV."]}, "run_times": {"this_property": ["Our DFT code, r²SCAN single point with density of states (8 atoms, 324 k-points, 1,632-point k-mesh for the density of states, spin-polarised): 64 s on 16 vCPUs (AMD EPYC)."]}}